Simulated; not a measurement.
{"formula": "Sr2MgAg16", "space_group": "R3m", "property": "electric field gradients and quadrupole couplings", "method": {"name": "r²SCAN", "program": "dft", "known_error": "In our tests on 74 crystals, 83 quadrupole couplings of various elements lay typically 10% from the measured ones, and within 25% four times in five, though small ones can be far off."}, "notes": ["The gradients are for atoms at rest. Vzz is the tensor's principal value of largest size. A coupling is the size of eQVzz/h, for the isotope's tabulated quadrupole moment Q (Stone, IAEA, INDC(NDS)-0833, 2021). A site's number counts its element's sites in the structure's order."], "caution": "Some of these results are doubtful; see the notes after them.", "structure": {"cell": {"a": 9.653, "c": 14.216}, "sites": [["Sr", "3a", 0, 0, 0], ["Sr", "3a", 0, 0, 0.3123], ["Mg", "3a", 0, 0, 0.5678], ["Ag", "3a", 0, 0, 0.7599], ["Ag", "9b", 0.1655, 0.8345, 0.4932], ["Ag", "9b", 0.1667, 0.8333, 0.1461], ["Ag", "9b", 0.1664, 0.8336, 0.8399], ["Ag", "18c", 0.0353, 0.3687, 0.3269]], "relaxed_in": "r²SCAN", "starting_structure": "a calculated one from the Alexandria database"}, "values": {"sites": {"Sr1": {"Vzz_1e21_V_per_m2": 1.62, "asymmetry": 0.0, "isotope": "87Sr", "quadrupole_coupling_size_MHz": 12.0, "highest_NQR_line_MHz": 1.99}, "Sr2": {"Vzz_1e21_V_per_m2": 1.95, "asymmetry": 0.0, "isotope": "87Sr", "quadrupole_coupling_size_MHz": 14.4, "highest_NQR_line_MHz": 2.4}, "Mg": {"Vzz_1e21_V_per_m2": 0.25, "asymmetry": 0.0, "Vzz_axis": "along c (towards a neighbouring Ag)", "isotope": "25Mg", "quadrupole_coupling_size_MHz": 1.22, "highest_NQR_line_MHz": 0.365}, "Ag1": {"Vzz_1e21_V_per_m2": 7.09, "asymmetry": 0.0}, "Ag2": {"Vzz_1e21_V_per_m2": 5.74, "asymmetry": 0.74}, "Ag3": {"Vzz_1e21_V_per_m2": -8.27, "asymmetry": 0.56}, "Ag4": {"Vzz_1e21_V_per_m2": -7.77, "asymmetry": 0.52}, "Ag5": {"Vzz_1e21_V_per_m2": -6.71, "asymmetry": 0.12}}}, "ground_state": {"method": "r²SCAN", "program": "dft", "energy_above_hull_meV_per_atom": 16, "magnetic_order": "none"}, "notes_on_the_results": {"notes": ["At Mg, a coarser mesh of k-points changes the gradient by 15%.", "At Sr1, Sr2, Ag1, Ag2, Ag3, Ag4 and Ag5, a coarser mesh of k-points may change the gradient by up to a quarter, or by 0.04 × 10²¹ V/m² where it is small."]}, "run_times": {"this_property": ["r²SCAN single point with electric field gradients, 2 runs (19 atoms): 38 s (256 k-points) and 69 s (9×9×9 k-mesh) on 16 vCPUs (Intel Xeon)."]}}